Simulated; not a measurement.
{"formula": "FeCoIrAl", "space_group": "F-43m", "property": "magnetic moments under pressure", "method": {"name": "r²SCAN, from cells of slightly less and more volume with the shape and atoms relaxed, at 0 K", "program": "dft", "known_error": "In our tests of r²SCAN on three strongly magnetic metals, the net moment's fall with pressure was within 12% of the measured one in two of them, but three times too small in YFe₂, and in 29 crystals whose d ln m/d ln V was 1 or more, another meta-GGA found no magnetic order in half, and typically differed by a factor of two in the rest."}, "notes": ["The values leave out spin–orbit coupling.", "The remaining notes are on the crystal's structure and ground state.", "r²SCAN puts the magnetic metals Cr, Fe and Co too low in energy beside many of their compounds, so one that has been made can seem unstable, most of all where that element is among its competing phases.", "r²SCAN can give a metal moments that are too large, or that the real one lacks, and can choose the wrong order."], "values": {"log_moment_slope_with_log_volume": 0.28, "hydrostatic_bulk_modulus_GPa": 218}, "structure": {"cell": {"a": 5.876}, "sites": [["Fe", "4a", 0, 0, 0], ["Co", "4c", 0.25, 0.25, 0.25], ["Ir", "4d", 0.75, 0.75, 0.75], ["Al", "4b", 0.5, 0.5, 0.5]], "relaxed_in": "r²SCAN", "starting_structure": "a calculated one from the Open Quantum Materials Database"}, "ground_state": {"method": "r²SCAN", "program": "dft", "energy_above_hull_meV_per_atom": 71, "magnetic_order": "ferromagnetic"}, "notes_on_the_results": {"notes": ["With 2% less and more volume (steps of 0.02 in ln V), and the shape and atoms relaxed, in the same magnetic order, the pressure changes by +4.57 and −4.17 GPa, which is a bulk modulus of 218 GPa.", "The integral of the spin density's size, which is 1.43 μB per atom, changes by −0.56% when squeezed and by +0.56% when stretched, so d ln m/d ln V is 0.28. The net moment doesn't change."]}, "run_times": {"this_property": ["r²SCAN relaxation in a fixed cell, 3 runs (4 atoms, 16×16×16 k-mesh, spin-polarised, 1 step): 8 to 15 s each on 16 vCPUs (Intel Xeon), summing to 34 s."]}}